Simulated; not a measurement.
{"material": "amorphous SiO₂/largely crystalline HfO₂ with an oxide layer of 75% Dy and 25% Sm", "family": "dipole layers between amorphous silica and largely crystalline hafnia", "design": {"dopant": "Dy", "codopant": "Sm", "share": 25}, "added_cations_1e14_per_cm2": {"Dy": 5.44, "Sm": 1.81}, "method": "Learned potentials made this structure. NEP89 quenched the two films, and PET-MAD relaxed them, and then, with every mass set to 25 u, melted the middle of the stack at 5000 K, held it at 3200 K for 4.5 ps, cooled it to 1400 K in 9 ps and then to 100 K, and relaxed it. r²SCAN in our DFT code at 500 eV (PAW, Γ point, dipole correction) then relaxed it for up to 12 steps, towards 0.12 eV/Å. Atoms tagged 0 stayed where the potentials put them, and those tagged 2 moved as one body. The undoped stacks' and crystalline oxides' values were calculated beforehand in our DFT code, with the same PAW files. A threshold shift is the vacuum step of a blank, which is the same stack with a layer of HfO₂, less this stack's. The learned potential is poor for open 4f shells, so it melted Y in place of Dy, and only the DFT relaxation tells the two apart. There Dy is trivalent, with its 4f electrons held in the core, so their levels are left out of the gap. The learned potential is poor for open 4f shells, so it melted Y in place of Sm, and only the DFT relaxation tells the two apart. There Sm is trivalent, with its 4f electrons held in the core, so their levels are left out of the gap.", "check_against_measurements": "This method missed its check: for six elements, differences between mean shifts were 0.32 V off, where 0.25 was allowed and predicting no change gives 0.44. That supports a large change's direction, and not its size. The other quantities are unchecked. Measured with Dy alone, in other stacks: about −0.25 V from a 1 nm cap, of which an unknown share reached the interface (Van Elshocht et al., Journal of Vacuum Science and Technology B 27, 209, 2009). No measured shift was compared for Sm.", "limits": "There is no silicon channel, gate metal or fixed charge, and the layer was put at the interface by hand. The potentials have no explicit long-range electrostatics. PET-MAD's energies favour large dipoles more than r²SCAN's do, so it probably exaggerates differences between layers. The slab's free faces can set its gap. The melt's height is fixed by an assumed volume for each oxide, which the added thickness mostly repeats.", "note": "This is one small glass. Its step scatters from glass to glass by 0.6 to 1.2 V, depending on the layer, so only the mean of many is a prediction. A state's shares are as our DFT code divides it among the atoms, and another division would give other shares.", "caution": "Some of these results are doubtful; see the notes after them.", "zero_of_the_shifts": "The blank only adds HfO₂ to HfO₂, which should shift nothing, yet its vacuum step lies 0.26 ± 0.05 V from that of the stack with no layer, for an unknown cause. So the zero of these shifts is unsure by about that much, and those from the blank were mostly more negative than the measured ones.", "threshold_shift_of_all_cells_V": {"mean": -0.396, "standard_error": 0.062, "cells": 128, "mean_from_the_stack_with_no_layer": -0.131}, "r2SCAN": {"vacuum_step_hafnia_less_silica_eV": -0.631, "slab_gap_eV": 3.836, "highest_filled_state_shares": {"O": 0.96, "Si": 0.0, "Hf": 0.02, "Sm": 0.0, "Dy": 0.01}, "lowest_empty_state_shares": {"O": 0.52, "Si": 0.05, "Hf": 0.03, "Sm": 0.01, "Dy": 0.38}, "threshold_shift_V": -1.009, "largest_force_left_eV_per_angstrom": 0.091, "dopants": {"Dy": {"effective_coordination_number": 5.0, "oxygen_bond_angstrom": 2.264, "share_of_its_oxygens_on_Si": 0.38, "share_of_its_oxygens_on_Hf": 0.58}, "Sm": {"effective_coordination_number": 5.34, "oxygen_bond_angstrom": 2.339, "share_of_its_oxygens_on_Si": 0.33, "share_of_its_oxygens_on_Hf": 0.67}}, "Si_O_Si_bridges": 44, "oxygens_on_one_Si": 8, "O_O_bonds": 0}, "HSE06_on_that_structure": {"vacuum_step_hafnia_less_silica_eV": -0.765, "slab_gap_eV": 4.86}, "structure_from_the_learned_potentials": {"cell_angstrom": [10.5, 10.5, 29.0], "elements": "O O Si O Si O Si O O O O Si O Si O O Si O O O O O O Si O O O O Si O O O Si Si Si O O Si O O Si O Si O O Si Si O O Si O Si Si O Si Si O O O O O O O O O O O Si O O Si Si O O Hf Hf O O O Hf Hf O O O O Hf Hf O Hf O Hf Hf O O O O O O O Hf Hf O O O O O O O O O Hf Hf O O O Hf Hf O O Hf O Hf O O O O Hf O Hf Hf O Hf Hf O O O O O Hf O Hf O O O O Sm O Dy O O O O Dy O Sm O Dy O Dy O O Dy O Dy", "tags": "00001100111011010101000000110000100001011011001110101111010001100100101011122122111212212221211121221111211112211212122221222111222112221212122111111111111111111111", "positions_angstrom": [[2.664, 7.051, 7.422], [5.564, 3.476, 7.893], [6.219, 0.589, 6.923], [2.446, 10.055, 8.833], [4.081, 4.623, 11.599], [5.863, 0.182, 10.222], [6.163, 3.412, 6.392], [1.375, 8.033, 5.389], [9.003, 8.868, 12.065], [6.774, 6.622, 10.001], [1.406, 7.365, 12.369], [8.824, 4.387, 7.21], [5.193, 5.804, 11.829], [6.839, 0.838, 14.165], [7.292, 1.156, 8.035], [2.768, 5.456, 11.15], [5.41, 6.345, 5.899], [4.222, 7.156, 9.718], [6.736, 7.254, 5.59], [0.281, 9.508, 10.286], [0.376, 8.959, 7.64], [8.032, 5.595, 7.89], [9.531, 3.603, 8.451], [0.558, 3.048, 8.473], [3.46, 4.846, 8.471], [6.916, 9.828, 6.188], [3.971, 3.751, 12.963], [1.18, 0.793, 13.483], [0.179, 8.973, 6.042], [4.008, 6.889, 5.205], [3.392, 2.081, 8.493], [5.607, 4.732, 5.575], [0.34, 3.854, 11.359], [7.649, 8.38, 6.38], [3.836, 6.4, 8.348], [9.908, 4.815, 6.07], [5.872, 1.86, 5.926], [9.231, 8.901, 10.495], [5.21, 6.528, 7.497], [1.603, 7.475, 9.695], [8.042, 2.537, 12.131], [7.77, 8.082, 7.991], [5.439, 7.042, 10.788], [9.208, 7.395, 9.839], [9.162, 8.438, 5.743], [3.307, 0.58, 7.871], [7.965, 6.834, 8.948], [8.303, 9.935, 9.708], [0.279, 5.411, 10.905], [0.934, 4.253, 5.964], [1.344, 3.585, 12.597], [4.21, 3.451, 8.757], [7.308, 0.69, 9.646], [3.776, 0.066, 11.811], [1.237, 8.952, 9.05], [5.284, 10.067, 11.624], [0.987, 2.714, 5.343], [4.405, 3.519, 10.403], [1.383, 4.032, 7.494], [1.86, 5.415, 5.331], [4.829, 0.07, 7.619], [0.969, 2.985, 10.057], [7.795, 1.811, 10.682], [2.594, 0.757, 6.416], [7.766, 3.491, 6.411], [8.253, 1.439, 13.436], [0.278, 0.039, 5.535], [2.464, 6.873, 5.802], [5.517, 8.428, 11.599], [0.528, 1.597, 7.724], [1.51, 6.498, 11.037], [1.073, 1.298, 6.194], [9.684, 8.774, 14.596], [10.09, 1.806, 17.967], [9.301, 5.266, 19.639], [2.536, 8.736, 23.375], [1.066, 8.739, 21.981], [10.212, 8.604, 18.12], [9.037, 8.747, 21.774], [2.538, 1.734, 23.374], [8.948, 8.481, 19.635], [9.863, 0.018, 20.0], [7.402, 9.169, 18.571], [1.391, 10.487, 23.795], [10.057, 4.773, 17.822], [2.537, 5.232, 23.372], [10.454, 3.485, 22.259], [2.02, 1.506, 18.768], [7.791, 5.238, 23.359], [3.835, 6.985, 23.744], [5.2, 6.987, 22.269], [3.796, 1.882, 19.579], [3.834, 10.485, 23.749], [10.374, 3.429, 20.11], [9.843, 3.645, 14.904], [7.228, 4.053, 16.529], [9.037, 1.737, 21.777], [5.417, 5.236, 18.152], [1.069, 5.235, 21.976], [5.198, 10.486, 22.271], [4.0, 5.351, 19.544], [4.895, 1.974, 17.908], [4.716, 0.063, 20.03], [2.098, 9.375, 19.26], [3.783, 8.74, 21.788], [0.192, 6.154, 15.472], [2.09, 8.088, 15.774], [5.048, 3.474, 20.113], [2.651, 3.915, 19.122], [6.313, 8.738, 21.975], [5.201, 3.486, 22.268], [1.041, 3.295, 18.068], [1.519, 2.992, 16.168], [6.315, 1.735, 21.982], [7.847, 3.764, 19.578], [10.456, 6.987, 22.257], [3.859, 8.709, 19.538], [9.088, 6.99, 23.727], [6.644, 10.484, 23.793], [7.79, 8.738, 23.36], [9.041, 5.238, 21.774], [3.662, 7.123, 16.39], [1.39, 3.487, 23.795], [9.086, 10.489, 23.737], [3.787, 1.733, 21.788], [4.779, 8.841, 17.757], [0.729, 10.448, 18.345], [10.316, 6.94, 20.209], [7.792, 1.735, 23.364], [10.452, 10.489, 22.261], [3.835, 3.482, 23.744], [6.378, 3.41, 18.221], [8.928, 1.939, 19.628], [6.315, 5.238, 21.974], [6.646, 3.49, 23.79], [1.393, 6.984, 23.79], [4.99, 7.07, 20.192], [9.085, 3.488, 23.73], [0.102, 8.084, 16.178], [3.787, 5.232, 21.788], [8.896, 5.111, 15.812], [1.069, 1.738, 21.979], [6.646, 6.988, 23.788], [7.385, 1.541, 18.467], [8.425, 7.183, 16.47], [6.166, 0.09, 17.408], [3.427, 5.418, 15.475], [7.528, 7.915, 14.582], [5.925, 1.991, 14.806], [9.419, 3.315, 11.831], [6.844, 3.461, 12.57], [7.153, 10.237, 15.345], [2.752, 1.827, 12.443], [7.646, 5.712, 14.346], [1.536, 4.672, 14.661], [7.927, 6.688, 19.386], [6.546, 7.228, 17.802], [6.155, 10.494, 12.933], [10.472, 1.561, 15.172], [3.161, 6.792, 18.375], [0.576, 10.296, 16.385], [5.941, 4.168, 14.344], [5.607, 7.405, 15.724], [0.475, 9.205, 12.928]]}, "structure_after_r2SCAN": {"cell_angstrom": [10.5, 10.5, 29.0], "elements": "O O Si O Si O Si O O O O Si O Si O O Si O O O O O O Si O O O O Si O O O Si Si Si O O Si O O Si O Si O O Si Si O O Si O Si Si O Si Si O O O O O O O O O O O Si O O Si Si O O Hf Hf O O O Hf Hf O O O O Hf Hf O Hf O Hf Hf O O O O O O O Hf Hf O O O O O O O O O Hf Hf O O O Hf Hf O O Hf O Hf O O O O Hf O Hf Hf O Hf Hf O O O O O Hf O Hf O O O O Sm O Dy O O O O Dy O Sm O Dy O Dy O O Dy O Dy", "tags": "00001100111011010101000000110000100001011011001110101111010001100100101011122122111212212221211121221111211112211212122221222111222112221212122111111111111111111111", "positions_angstrom": [[2.664, 7.051, 7.422], [5.564, 3.476, 7.893], [6.219, 0.589, 6.923], [2.446, 10.055, 8.833], [4.182, 4.681, 11.564], [5.846, 0.265, 10.145], [6.163, 3.412, 6.392], [1.375, 8.033, 5.389], [9.082, 8.828, 12.061], [6.812, 6.641, 9.994], [1.524, 7.365, 12.318], [8.824, 4.387, 7.21], [5.247, 5.894, 11.813], [6.995, 1.038, 13.943], [7.292, 1.156, 8.035], [2.867, 5.498, 11.104], [5.41, 6.345, 5.899], [4.263, 7.198, 9.692], [6.736, 7.254, 5.59], [0.287, 9.518, 10.258], [0.376, 8.959, 7.64], [8.032, 5.595, 7.89], [9.531, 3.603, 8.451], [0.558, 3.048, 8.473], [3.46, 4.846, 8.471], [6.916, 9.828, 6.188], [4.05, 3.873, 12.948], [1.357, 0.937, 13.23], [0.179, 8.973, 6.042], [4.008, 6.889, 5.205], [3.392, 2.081, 8.493], [5.607, 4.732, 5.575], [0.429, 3.887, 11.267], [7.649, 8.38, 6.38], [3.836, 6.4, 8.348], [9.908, 4.815, 6.07], [5.872, 1.86, 5.926], [9.239, 8.898, 10.488], [5.21, 6.528, 7.497], [1.656, 7.509, 9.653], [8.065, 2.736, 11.944], [7.77, 8.082, 7.991], [5.488, 7.116, 10.76], [9.248, 7.409, 9.801], [9.162, 8.438, 5.743], [3.307, 0.58, 7.871], [7.993, 6.835, 8.941], [8.286, 9.96, 9.772], [0.397, 5.439, 10.787], [0.934, 4.253, 5.964], [1.474, 3.585, 12.44], [4.21, 3.451, 8.757], [7.315, 0.736, 9.629], [3.732, 0.005, 11.696], [1.247, 8.963, 9.025], [5.279, 10.137, 11.539], [0.987, 2.714, 5.343], [4.445, 3.526, 10.397], [1.383, 4.032, 7.494], [1.86, 5.415, 5.331], [4.829, 0.07, 7.619], [1.031, 2.971, 10.006], [7.803, 1.953, 10.532], [2.594, 0.757, 6.416], [7.766, 3.491, 6.411], [8.349, 1.624, 13.166], [0.278, 0.039, 5.535], [2.464, 6.873, 5.802], [5.627, 8.517, 11.545], [0.528, 1.597, 7.724], [1.6, 6.524, 10.976], [1.073, 1.298, 6.194], [10.021, 9.219, 14.349], [10.41, 2.169, 17.458], [9.675, 5.7, 19.164], [2.897, 9.181, 22.895], [1.426, 9.184, 21.502], [10.468, 9.034, 17.679], [9.397, 9.192, 21.295], [2.899, 2.179, 22.895], [9.225, 8.902, 19.194], [10.201, 0.443, 19.564], [7.661, 9.566, 18.183], [1.751, 10.932, 23.316], [10.437, 5.164, 17.362], [2.898, 5.677, 22.893], [10.814, 3.93, 21.78], [2.326, 1.895, 18.379], [8.151, 5.682, 22.879], [4.196, 7.43, 23.265], [5.561, 7.431, 21.79], [4.096, 2.353, 19.136], [4.195, 10.93, 23.27], [10.746, 3.836, 19.625], [10.122, 3.924, 14.57], [7.511, 4.417, 16.133], [9.398, 2.181, 21.297], [5.76, 5.678, 17.706], [1.43, 5.68, 21.496], [5.559, 10.931, 21.792], [4.325, 5.788, 19.072], [5.168, 2.503, 17.483], [5.036, 0.495, 19.48], [2.418, 9.697, 18.829], [4.143, 9.185, 21.309], [0.448, 6.502, 15.021], [2.421, 8.312, 15.224], [5.402, 3.93, 19.667], [2.999, 4.301, 18.679], [6.673, 9.182, 21.496], [5.562, 3.93, 21.789], [1.379, 3.667, 17.641], [1.88, 3.296, 15.757], [6.675, 2.179, 21.503], [8.231, 4.192, 19.14], [10.816, 7.432, 21.778], [4.21, 9.126, 19.07], [9.448, 7.434, 23.248], [7.005, 10.929, 23.314], [8.15, 9.183, 22.881], [9.401, 5.683, 21.294], [4.043, 7.491, 15.932], [1.751, 3.931, 23.316], [9.446, 10.934, 23.258], [4.147, 2.178, 21.309], [5.048, 9.159, 17.24], [1.09, 10.809, 17.943], [10.669, 7.375, 19.732], [8.153, 2.18, 22.885], [10.813, 10.934, 21.782], [4.195, 3.927, 23.265], [6.706, 3.84, 17.864], [9.279, 2.348, 19.156], [6.675, 5.682, 21.495], [7.006, 3.935, 23.31], [1.753, 7.429, 23.311], [5.326, 7.5, 19.711], [9.446, 3.933, 23.25], [0.449, 8.388, 15.817], [4.147, 5.677, 21.309], [9.193, 5.435, 15.376], [1.429, 2.182, 21.5], [7.007, 7.433, 23.309], [7.684, 1.968, 18.088], [8.753, 7.504, 16.038], [6.355, 0.554, 16.952], [3.968, 5.703, 15.092], [7.888, 8.218, 14.11], [6.176, 2.158, 14.755], [9.451, 3.483, 11.646], [6.86, 3.643, 12.4], [7.44, 10.386, 14.995], [2.987, 1.92, 12.384], [7.898, 5.973, 13.948], [1.936, 5.046, 14.251], [8.281, 7.086, 18.906], [6.9, 7.646, 17.314], [6.125, 10.758, 12.776], [10.765, 1.868, 14.911], [3.446, 7.156, 17.896], [1.11, 10.608, 16.017], [6.124, 4.546, 14.233], [5.951, 7.737, 15.226], [0.777, 9.384, 12.673]]}, "notes_on_the_results": {"known_limit": "Where our DFT code holds a lanthanide's 4f shell in the core, it uses pslibrary's PAW files with an added f projector. That projector was set by agreement with VASP, so a repeat in VASP isn't wholly independent. "}, "run_times": ["melt and quench of 2 cells with the learned potential PET-MAD, 64 runs (164 atoms): 2,102 to 5,793 s each on 4 vCPUs (AMD EPYC, Intel Xeon).", "r²SCAN relaxation in our DFT code, 128 runs (164 atoms): 162 to 1,256 s each on 16 vCPUs (AMD EPYC, Intel Xeon).", "HSE06 single point in our DFT code, 4 runs (164 atoms): 432 to 1,277 s each on 16 vCPUs (AMD EPYC, Intel Xeon)."]}